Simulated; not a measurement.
{"formula": "AlAs", "space_group": "F-43m", "property": "the optical frequencies, with the atoms that move in each", "method": {"name": "lattice dynamics at Γ, starting from the crystal as relaxed in PBE", "program": "our DFT code", "run_in": "PBE", "as_run": ["Our DFT code calculated the vibrations at Γ by perturbation theory in PBE, for the relaxed crystal."], "in_general": "The harmonic frequencies at the zone centre of the primitive cell are calculated in the ground state's own method and magnetic order, for a metal or an insulator. They leave out the longitudinal shift, anharmonicity and the rest of the zone, so they can't show that a crystal is stable. Against 15 or more crystals' measurements, r²SCAN's and HSE06's highest frequency was typically 2 or 3% off, more if soft. Our DFT code gives the force constants, or VASP the forces on displaced atoms, from which our own scripts take them. The scripts impose the crystal's symmetry and the acoustic sum rule, and find the modes."}, "notes": ["Our DFT code calculated the vibrations at Γ by perturbation theory in PBE, for the relaxed crystal."], "structure": {"cell": {"a": 5.728}, "sites": [["Al", "4a", 0, 0, 0], ["As", "4c", 0.25, 0.25, 0.25]], "relaxed_in": "PBE", "starting_structure": "a measured one from the Crystallography Open Database"}, "values": {"lowest_optical_vibration_at_Γ_in_cm⁻¹": 346, "highest_vibration_at_Γ_without_the_longitudinal_shift_in_cm⁻¹": 346}, "notes_on_the_results": {"notes": ["Optical vibrations at Γ in cm⁻¹: 346 (×3). Its kinetic energy is 74% Al and 26% As. In a polar crystal these are the transverse frequencies.", "Each element's frequency in cm⁻¹, if one of its atoms moved in every primitive cell, all in step, with the other atoms held, as a root mean square over sites and directions: Al 296 and As 178. The root mean square of all the frequencies at Γ, with the three acoustic ones as zero, is 244 cm⁻¹."]}, "run_times": {"this_calculation": ["Our DFT code, PBE DFPT Γ-point phonons with their ground state (2 atoms, 7×7×7 k-mesh): 11 s on 4 vCPUs (Intel Xeon)."]}}